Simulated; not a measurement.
{"formula": "Cu2Al2Te3Se", "space_group": "C2", "property": "point defect", "of": {"defect": "Al on Cu's site"}, "method": {"name": "HSE06 supercell at one k-point, with the atoms held where r²SCAN+rVV10 left them after a search in PBEsol, and corrected for its size", "program": "VASP 6.6.1, with our DFT code for the band gap and the permittivities, and pydefect 0.10.1 for the correction", "known_error": "This sort of defect wasn't checked systematically, but donors' levels deeper than 0.1 eV were 0.3 eV from measured ones on average, and anion vacancies' 0.5 eV."}, "notes": ["Charges from +2 to 0 were calculated, in a supercell of 48 atoms whose images lie 11.0 Å apart. There, at one mean-value k-point, away from Γ, VASP relaxed ten defect structures with PBEsol, and then, with r²SCAN+rVV10, the best at each charge that the defect held. A relaxation stops, often at its first step in the second functional, once it is predicted to gain under 4 meV more in the first or 8 meV in the second, and that gain is counted. One that runs out of steps may have up to 50 meV left. The size correction (after Kumagai and Oba) uses a static permittivity of 9.7 to 10.1 by axis.", "The remaining notes are on the crystal's structure and ground state.", "r²SCAN+rVV10 puts Cu's and Ag's filled d levels too high, so such a compound's gap is typically 0.6 to 1.1 eV too narrow, and can close."], "caution": "Some of these results are doubtful; see the notes after them.", "values": {"host_band_gap_eV": 2.05, "stable_charges": [2, 0], "further_charges_may_be_stable": true, "transition_levels": [{"charges": "+2/0", "above_valence_band_eV": 1.2, "below_conduction_band_eV": 0.84}]}, "structure": {"cell": {"a": 13.076, "b": 5.901, "c": 5.909, "beta": 116.39}, "sites": [["Cu", "4c", 0.1195, 0, 0.8569], ["Al", "4c", 0.1204, 0.474, 0.3827], ["Te", "2a", 0, 0.7421, 0], ["Te", "4c", 0.2498, 0.7359, 0.7594], ["Se", "2b", 0, 0.236, 0.5]], "relaxed_in": "r²SCAN+rVV10", "starting_structure": "a calculated one from the Open Quantum Materials Database"}, "ground_state": {"method": "r²SCAN+rVV10", "program": "our DFT code", "energy_above_hull_meV_per_atom": 13, "magnetic_order": "none"}, "notes_on_the_results": {"notes": ["VASP then ran HSE06 on four of the defect's structures and on the perfect cell, with the atoms held. Those are the states that were stable in r²SCAN or might become so, and the hybrid hasn't tested any other charge. The valence-band top is the perfect cell's highest level, moved by r²SCAN's step from its k-point to the true top, and the gap of 2.0 eV is HSE06's by our DFT code. These values leave out spin–orbit coupling, which narrows the ground state's gap by 0.10 eV.", "As the Fermi level rises through the gap, the defect's charge goes from +2 to 0. (+2/0) lies 1.20 eV above the valence-band top and 0.84 eV below the conduction-band bottom. It takes more than one electron at once (negative U), and there the charge +1 lies 0.15 eV higher. No negative state was found to be stable in the gap.", "Counting from the valence-band top, the study from r²SCAN+rVV10's energies, in the same gap, has (+2/0) at 1.26 eV.", "At a charge of +2, it has 1 Se at 2.45 Å and 3 Te at 2.62 Å, where Cu had 1 Se at 2.43 Å and 3 Te at 2.57 Å. At a charge of 0, it has 1 Cu at 2.60 Å, 2 Al at 2.62 to 3.07 Å and 3 Te at 2.68 to 2.86 Å, where Cu had 1 Se at 2.43 Å and 3 Te at 2.57 Å (of which 1 Se is now 4.44 Å away), and lies 2.1 Å off the site.", "No run was made at a negative charge, since the search stops where PBEsol shows no level of the defect's own for more electrons, so such a state isn't ruled out.", "At a charge of 0 it has moved so far that it is really an interstitial beside a vacancy. Only the nearest neighbours are listed, so longer bonds may be left out."]}, "run_times": {"this_property": ["Our DFT code, r²SCAN single point, 2 runs (8 atoms): 12 s (48 k-points) and 21 s (200 k-points) on 4 vCPUs (AMD EPYC).", "Our DFT code, r²SCAN single point with band energies, 3 runs (8 atoms): from 11 s (48 k-points, bands at 20 k-points) to 24 s (48 k-points, bands at 106 k-points) on 4 vCPUs (AMD EPYC), summing to 57 s.", "Our DFT code, HSE06 single point with band energies (8 atoms, 75 k-points, bands at 3 k-points): 2.0 min on 16 vCPUs (AMD EPYC).", "Our DFT code, r²SCAN DFPT Γ-point phonons, permittivity and Born charges with their ground state (8 atoms, 128 k-points, further k-points of its own for the field's response): 1.7 min on 16 vCPUs (AMD EPYC).", "pydefect, finite-size charge corrections, 14 runs: 2 to 4 s each on 4 vCPUs (AMD EPYC), summing to 37 s.", "Its runs, timed or not, include those on the perfect crystal, and the semilocal search for the defect's structures."]}}